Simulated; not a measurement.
{"formula": "Nb3AsSe3", "space_group": "P6_3/m", "property": "electric field gradients and quadrupole couplings", "method": {"name": "r²SCAN", "program": "dft", "known_error": "In our tests on 74 crystals, 83 quadrupole couplings of various elements lay typically 10% from the measured ones, and within 25% four times in five, though small ones can be far off."}, "notes": ["The gradients are for atoms at rest. Vzz is the tensor's principal value of largest size. A coupling is the size of eQVzz/h, for the isotope's tabulated quadrupole moment Q (Stone, IAEA, INDC(NDS)-0833, 2021)."], "caution": "Some of these results are doubtful; see the notes after them.", "values": {"sites": {"Nb": {"Vzz_1e21_V_per_m2": -0.93, "asymmetry": 0.29, "isotope": "93Nb", "quadrupole_coupling_size_MHz": 7.22, "highest_NQR_line_MHz": 1.2}, "As": {"Vzz_1e21_V_per_m2": 0.07, "asymmetry": 0.0, "Vzz_axis": "along c", "isotope": "75As", "quadrupole_coupling_size_MHz": 0.497, "highest_NQR_line_MHz": 0.249}, "Se": {"Vzz_1e21_V_per_m2": 4.0, "asymmetry": 0.21}}}, "structure": {"cell": {"a": 9.965, "c": 3.543}, "sites": [["Nb", "6h", 0.4924, 0.1179, 0.25], ["As", "2c", "1/3", "2/3", 0.25], ["Se", "6h", 0.3391, 0.2855, 0.25]], "relaxed_in": "r²SCAN", "starting_structure": "a calculated one, made by putting other elements into a structure from the Materials Project or the Crystallography Open Database and relaxing it with the learned potential PET-OMat"}, "ground_state": {"method": "r²SCAN", "program": "dft", "energy_above_hull_meV_per_atom": 3, "magnetic_order": "none"}, "notes_on_the_results": {"notes": ["At As, a coarser mesh of k-points changes the gradient by 39%.", "By Löwdin's projections, As's p orbital along the axis of Vzz holds 1.23 electrons, and the two across it 1.24 each on average. These counts move charge from anions to cations, so they compare only between sites with like neighbours, and to about 0.03 electron. In our tests an imbalance of under 0.2 electron followed the gradient poorly.", "At Nb and Se, a coarser mesh of k-points may change the gradient by up to a quarter, or by 0.04 × 10²¹ V/m² where it is small."]}, "run_times": {"this_property": ["r²SCAN single point with electric field gradients, 2 runs (14 atoms): 8 s (350 k-points) and 17 s (882 k-points) on 16 vCPUs (AMD EPYC).", "r²SCAN single point (14 atoms, 350 k-points): 13 s on 16 vCPUs (AMD EPYC).", "Together these used 10 vCPU-minutes."]}}